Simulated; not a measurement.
{"formula": "Ti4Ru5In", "space_group": "P4/mmm", "property": "Bader charges", "method": {"name": "r²SCAN, with Bader's analysis of the density", "program": "our DFT code", "known_error": "In our tests on over 100 crystals, our DFT code's and VASP's mean charges of an element differed by 0.01 e in the median, and by about 0.3 e at most, in perchlorates, where our DFT code's match a calculation with all the electrons."}, "notes": ["Sites are numbered by element in the order of the structure's list, and are given only where an element's atoms differ by 0.05 e or more.", "A Bader charge is not an oxidation state: in a salt it's usually smaller, and in an alloy it also counts how the atoms share the space.", "Our own script averages the atoms' charges, and gives any maximum of the density on a bond between two like atoms of a non-metal or metalloid to those atoms.", "Electrons between the atoms, as in an electride, count as an atom's unless the density has a maximum there."], "structure": {"cell": {"a": 3.084, "c": 15.596}, "sites": [["Ti", "2g", 0, 0, 0.0992], ["Ti", "2g", 0, 0, 0.2974], ["Ru", "1c", 0.5, 0.5, 0], ["Ru", "2h", 0.5, 0.5, 0.194], ["Ru", "2h", 0.5, 0.5, 0.386], ["In", "1b", 0, 0, 0.5]], "relaxed_in": "r²SCAN", "starting_structure": "a calculated one from the Alexandria database"}, "values": {"mean_charges_e": {"Ti": 1.46, "Ru": -1.25, "In": 0.44}, "charges_of_unlike_sites_e": {"Ru1": -1.4, "Ru2": -1.37, "Ru3": -1.07}, "mean_basin_volumes_Å3": {"Ti": 9.1, "Ru": 19.3, "In": 15.5}}, "ground_state": {"method": "r²SCAN", "program": "our DFT code", "energy_above_hull_meV_per_atom": 0, "magnetic_order": "none"}, "run_times": {"this_property": ["Our DFT code, r²SCAN single point with Bader charges (10 atoms, 576 k-points): 24 s on 4 vCPUs (AMD EPYC)."]}}